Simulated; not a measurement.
{"formula": "Na3B3O5(OH)2", "space_group": "Pnma", "property": "spin–orbit splittings at the band edges", "method": {"name": "r²SCAN with spin–orbit coupling", "program": "dft", "known_error": "In our tests on 11 semiconductors with no atom heavier than tellurium, r²SCAN's split-off energies were typically 5% under the measured ones (in Carrier and Wei, arXiv:cond-mat/0403409), while its gaps are usually too narrow, and its spin splittings have had only one test against measurement (Sakano et al., arXiv:1205.3005)."}, "notes": ["The bands, and so the gap, were made self-consistent with spin–orbit coupling, with no atom moved.", "The crystal has an inversion, which with time reversal keeps every level twofold, so no band's spins are split.", "Coordinates of k are in the reciprocal axes of the conventional cell.", "The remaining notes are on the crystal's structure and ground state.", "The gap in r²SCAN is typically 20 to 30% too narrow, by our tests."], "values": {"r²SCAN_gap_without_the_coupling_eV": 5.21, "r²SCAN_gap_with_the_coupling_eV": 5.21, "valence_top_at": "zone-boundary point k = (0, 0.5, 0.5)", "conduction_bottom_at": "Γ", "valence_spin_splitting_meV": 0, "valence_spin_splitting_coefficient_α_eV_Å": 0, "conduction_spin_splitting_meV": 0, "conduction_spin_splitting_coefficient_α_eV_Å": 0}, "structure": {"cell": {"a": 8.862, "b": 7.11, "c": 9.53}, "sites": [["Na", "4c", 0.0368, 0.25, 0.1696], ["Na", "8d", 0.2285, 0.5022, 0.8031], ["H", "8d", 0.0844, 0.6208, 0.1081], ["B", "4c", 0.1773, 0.25, 0.5196], ["B", "4c", 0.4047, 0.25, 0.0426], ["B", "4c", 0.4857, 0.25, 0.7845], ["O", "4c", 0.061, 0.25, 0.4201], ["O", "4c", 0.1395, 0.25, 0.6597], ["O", "4c", 0.3008, 0.25, 0.1421], ["O", "4c", 0.3211, 0.25, 0.4755], ["O", "4c", 0.3733, 0.25, 0.8994], ["O", "8d", 0.0338, 0.5806, 0.195]], "relaxed_in": "r²SCAN", "starting_structure": "a measured one from the Crystallography Open Database"}, "ground_state": {"method": "r²SCAN", "program": "dft", "energy_above_hull_meV_per_atom": 0, "magnetic_order": "none"}, "notes_on_the_results": {"notes": ["Without the coupling, neither edge is a threefold level that lies clear of the other bands, so no split-off energy is given."]}, "run_times": {"this_property": ["r²SCAN+SOC single point with band energies (60 atoms, 16 k-points, with a search for the band edges over many further k-points): 34 s on 16 vCPUs (AMD EPYC)."]}}